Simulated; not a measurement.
{"formula": "Ti4Ru7Ge6", "space_group": "Im-3m", "property": "optical response and colour of a metal", "method": {"name": "r²SCAN", "program": "dft", "known_error": "In our tests on 21 metals, its reflectance near 633 nm missed the measured one by 4 percentage points in the median, but by 19 to 28 in copper, TiN and AuAl₂, and in an earlier test by 38 in VN."}, "notes": ["The spectrum is that of independent particles, without local fields or spin–orbit coupling. The free electrons' damping isn't calculated, but taken as 0.1 eV. The transitions between bands are smeared by 0.1 eV, and their lifetimes, which would smooth peaks and dips, are left out.", "A reflectance is a flat surface's at normal incidence, and the colour is that of its mirror reflection in daylight. They and ε are means over polarisations. The film is free-standing and has that mean ε, and the sunlight is AM1.5G. The sphere is far smaller than the wavelength, and a value for a range is a mean over photon energy. The dip is the lowest clear local minimum from 390 to 750 nm, and its place is only rough."], "caution": "Some of these results are doubtful; see the notes after them.", "structure": {"cell": {"a": 7.958}, "sites": [["Ti", "8c", 0.25, 0.25, 0.25], ["Ru", "2a", 0, 0, 0], ["Ru", "12d", 0.25, 0, 0.5], ["Ge", "12e", 0.3056, 0, 0]], "relaxed_in": "r²SCAN", "starting_structure": "a guess, made by putting other elements into a known structure and scaling its cell"}, "values": {"unscreened_plasma_energy_of_free_electrons_eV": null, "lowest_plasmon_eV": null, "interband_onset_eV": null, "reflectance_percent": {"450 nm": 57, "550 nm": 57, "633 nm": 58, "650 nm": 59}, "permittivity_at_633_nm": {"ε1": 5.7, "ε2": 31}, "dip_in_reflectance": {"wavelength_nm": 420, "reflectance_percent": 52}, "interband_ε2": {"0.5 eV": 95, "0.75 eV": 42, "1 eV": 19, "1.25 eV": 32, "1.5 eV": 49, "2 eV": 31, "3 eV": 21, "5 eV": 9.0}, "colour_CIELAB": {"L*": 80, "a*": 1, "b*": 1, "C*": 1}, "sunlight_absorbed_by_an_opaque_piece_percent": 41, "daylight_through_a_10_nm_film_percent": 15, "absorption_of_a_small_sphere_in_water_um2_per_um3": {"400 to 700 nm": 9.7, "700 to 1350 nm": 2.4}, "mean_interband_ε2_from_800_to_2500_nm": 39}, "ground_state": {"method": "r²SCAN", "program": "dft", "energy_above_hull_meV_per_atom": 162, "magnetic_order": "none"}, "notes_on_the_results": {"notes": ["In this method it is a semimetal, whose few free carriers depend on how the Fermi level is smeared. Their plasma energy comes out about 0.7 eV, which is too rough to count as a value, and the plasmon gets none either.", "Up to 8 eV, the mean ε₂ of the transitions between bands has local peaks of 91 at 0.5 eV and 49 at 1.5 eV. It is already over 1 at 0.3 eV, the lowest energy that is looked at, so no onset is given.", "The absorption of a small sphere of it in water has no strong, clear peak between 0.5 and 5 eV, but rises to 60 μm² per μm³ by 5 eV. The sphere's plasmon needs ε₁ near −3.5 and a small ε₂.", "The remaining notes are on the crystal's structure and ground state.", "The ground state's bands, in r²SCAN, touch or overlap only slightly, and that functional can close a real gap."]}, "run_times": {"this_property": ["r²SCAN single point with independent-particle optics (17 atoms, 7×7×7 k-mesh, 254 bands, k·p interpolation between the k-points): 2.8 min on 4 vCPUs (Intel Xeon)."]}}